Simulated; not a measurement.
{"formula": "Ti4Pd3Cu4", "space_group": "Immm", "property": "relaxed structure and formation energy", "method": {"name": "r²SCAN", "program": "dft", "known_error": "On alloys and other crystals with few anions or none in our tests, it missed measured formation enthalpies by 0.05 eV per atom and volumes by 1.5% on average. Its competing phases and elements may have used any of our builds. Put on one zero, their energies agreed within 0.13 meV per atom in nine of ten, but about one magnetic run in fifty ended in another state."}, "notes": ["A learned potential took the relaxation's first steps, and DFT finished it. No distortion of lower symmetry was looked for, except any that an order of spins or orbitals brings, so the crystal may be unstable against one.", "The hull is built from a list of measured and predicted phases of these elements, in the same method. Most of those were relaxed by a learned potential and then loosely by DFT, which in a few left the potential's cell as it was.", "In our tests the cohesive energies of 22 transition metals missed by 0.4 eV per atom on average, and a compound carries its elements' errors in proportion.", "The states at the Fermi level are averaged over about 0.1 eV.", "A label such as Ti1 counts that element's sites, in the structure's order.", "The formation energy is relative to ω-Ti (lower in r²SCAN than its usual form), fcc Pd (ferromagnetic in r²SCAN, unlike the real metal; the moments lower that metal by about 10 meV per Pd atom) and fcc Cu.", "Our list of phases has no other structure of this formula, so none was compared.", "r²SCAN can give a metal moments that are too large, or that the real one lacks, and can choose the wrong order."], "caution": "Some of these results are doubtful; see the notes after them.", "values": {"formation_energy_eV_per_atom": -0.346, "energy_above_hull_meV_per_atom": 53, "cohesive_energy_eV_per_atom": 4.58, "band_gap_eV": 0.0, "states_at_fermi_level_per_eV_per_atom": 0.63, "unenhanced_sommerfeld_coefficient_mJ_per_K2_per_mol_of_atoms": 1.47, "density_g_per_cm3": 8.17, "volume_Å3_per_atom": 14.13, "magnetic_order": "antiferromagnetic", "kind_of_order_is_decided_in_this_method": false, "net_moment_μB_per_formula_unit": 0.0, "dimensions_of_bonding": 3, "is_polar": false, "nearest_neighbours_Å": {"Cu–Cu": 2.59, "Ti–Cu": 2.59, "Pd–Cu": 2.68, "Ti–Pd": 2.68}, "neighbours": {"Ti1": "6 Cu (1 at 2.59, 4 at 2.69 and 1 at 2.75 Å), 4 Pd at 2.68 Å and 2 Ti at 2.86 Å [cuboctahedron]", "Ti2": "4 Cu at 2.64 Å, 5 Pd (1 at 2.69 and 4 at 2.75 Å) and 3 Ti (2 at 2.86 and 1 at 3.02 Å) [cuboctahedron]", "Pd1": "8 Ti at 2.75 Å, 2 Cu at 2.82 Å and 2 Pd at 2.86 Å [cuboctahedron]", "Pd2": "5 Cu (4 at 2.68 and 1 at 2.77 Å), 5 Ti (4 at 2.68 and 1 at 2.69 Å) and 2 Pd at 2.86 Å [cuboctahedron]", "Cu1": "5 Ti (4 at 2.64 and 1 at 2.75 Å), 5 Pd (4 at 2.68 and 1 at 2.82 Å) and 2 Cu at 2.86 Å [cuboctahedron]", "Cu2": "6 Cu (4 at 2.59 and 2 at 2.86 Å), 5 Ti (1 at 2.59 and 4 at 2.69 Å) and 1 Pd at 2.77 Å [cuboctahedron]"}, "lowest_mixture_of_other_formulas": [{"formula": "TiPdCu", "space_group": "Pnma", "share_of_atoms": 0.818, "formation_energy_eV_per_atom": -0.456, "structure_is_by_analogy": true}, {"formula": "TiCu", "space_group": "P4/nmm", "share_of_atoms": 0.182, "formation_energy_eV_per_atom": -0.143, "structure_is_from": "the Materials Project"}], "energy_above_that_mixture_meV_per_atom": 53}, "structure": {"cell": {"a": 2.861, "b": 3.588, "c": 30.272}, "sites": [["Ti", "4i", 0, 0, 0.1842], ["Ti", "4i", 0, 0, 0.45], ["Pd", "2a", 0, 0, 0], ["Pd", "4i", 0, 0, 0.3613], ["Cu", "4i", 0, 0, 0.0932], ["Cu", "4i", 0, 0, 0.2697]], "relaxed_in": "r²SCAN", "before_relaxation": {"source": "a calculated one from the Alexandria database", "space_group": "Immm", "cell": {"a": 2.812, "b": 3.716, "c": 30.393}, "sites": [["Ti", "4i", 0, 0, 0.1838], ["Ti", "4i", 0, 0, 0.4504], ["Pd", "2a", 0, 0, 0], ["Pd", "4i", 0, 0, 0.3617], ["Cu", "4i", 0, 0, 0.0931], ["Cu", "4i", 0, 0, 0.27]]}}, "notes_on_the_results": {"notes": ["The magnetic order is undecided, since the lowest states are too close to rank with confidence."]}, "run_times": {"relaxation_and_ground_state": ["The learned potential PET-MAD, first guess at the structure, which DFT may not use (11 atoms): 14 s on 4 vCPUs (AMD EPYC).", "r²SCAN single point, 10 runs (11 atoms): from 18 s (96 k-points, spin-polarised) to 45 s (240 k-points, spin-polarised, light settings) on 4 vCPUs, summing to 5.7 min.", "r²SCAN single point, 11 runs (spin-polarised): from 14 s (22 atoms, 120 k-points, light settings) to 42 s (22 atoms, 150 k-points, light settings) on 16 vCPUs, summing to 4.9 min.", "r²SCAN relaxation, 4 runs (spin-polarised): from 31 s (11 atoms, 256 k-points, 8 steps) to 76 s (22 atoms, 324 k-points, 5 steps) on 16 vCPUs (AMD EPYC), summing to 3.4 min.", "r²SCAN single point, 4 runs (22 atoms, spin-polarised, light settings): from 55 s to 2.0 min (both of those: 120 k-points) on 16 vCPUs (AMD EPYC), summing to 5.9 min.", "r²SCAN single point with band energies (22 atoms, 324 k-points, bands at 183 k-points, spin-polarised): 2.0 min on 16 vCPUs (AMD EPYC).", "Together these used 4.7 vCPU-hours."]}}